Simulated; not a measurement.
{"material": "amorphous SiO₂/largely crystalline HfO₂ with an oxide layer of 75% Li and 25% Mo", "family": "dipole layers between amorphous silica and largely crystalline hafnia", "design": {"dopant": "Mo", "codopant": "Li", "share": 75}, "added_cations_1e14_per_cm2": {"Li": 5.44, "Mo": 1.81}, "method": "Learned potentials made this structure. NEP89 quenched the two films, and PET-MAD relaxed them, and then, with every mass set to 25 u, melted the middle of the stack at 5000 K, held it at 3200 K for 4.5 ps, cooled it to 1400 K in 9 ps and then to 100 K, and relaxed it. r²SCAN at 500 eV (PAW, Γ point, dipole correction) then relaxed it for up to 12 steps, towards 0.12 eV/Å. Atoms tagged 0 stayed where the potentials put them, and those tagged 2 moved as one body. The undoped stacks' and crystalline oxides' values were calculated beforehand in the DFT code, with the same PAW files. A threshold shift is the vacuum step of a blank, which is the same stack with a layer of HfO₂, less this stack's.", "check_against_measurements": "This method missed its check: for six elements, differences between mean shifts were 0.32 V off, where 0.25 was allowed and predicting no change gives 0.44. That supports a large change's direction, and not its size. The other quantities are unchecked. No measured shift was compared for Li. No measured shift was compared for Mo.", "limits": "There is no silicon channel, gate metal or fixed charge, and the layer was put at the interface by hand. The potentials have no explicit long-range electrostatics. PET-MAD's energies favour large dipoles more than r²SCAN's do, so it probably exaggerates differences between layers. The slab's free faces can set its gap. The melt's height is fixed by an assumed volume for each oxide, which the added thickness mostly repeats.", "note": "This is one small glass. Its step scatters from glass to glass by 0.6 to 1.2 V, depending on the layer, so only the mean of many is a prediction. A state's shares are as the DFT code divides it among the atoms, and another division would give other shares.", "zero_of_the_shifts": "The blank only adds HfO₂ to HfO₂, which should shift nothing, yet its vacuum step lies 0.26 ± 0.05 V from that of the stack with no layer, for an unknown cause. So the zero of these shifts is unsure by about that much, and those from the blank were mostly more negative than the measured ones.", "threshold_shift_of_all_cells_V": {"mean": -0.818, "standard_error": 0.082, "cells": 128, "mean_from_the_stack_with_no_layer": -0.553}, "r2SCAN": {"vacuum_step_hafnia_less_silica_eV": -1.579, "slab_gap_eV": 2.363, "highest_filled_state_shares": {"Si": 0.03, "O": 0.94, "Hf": 0.0, "Li": 0.02, "Mo": 0.0}, "lowest_empty_state_shares": {"Si": 0.0, "O": 0.39, "Hf": 0.09, "Li": 0.0, "Mo": 0.51}, "threshold_shift_V": 0.958, "largest_force_left_eV_per_angstrom": 0.117, "dopants": {"Li": {"effective_coordination_number": 3.05, "oxygen_bond_angstrom": 1.963, "share_of_its_oxygens_on_Si": 0.59, "share_of_its_oxygens_on_Hf": 0.65}, "Mo": {"effective_coordination_number": 4.2, "oxygen_bond_angstrom": 1.801, "share_of_its_oxygens_on_Si": 0.11, "share_of_its_oxygens_on_Hf": 0.67}}, "Si_O_Si_bridges": 41, "oxygens_on_one_Si": 14, "O_O_bonds": 0}, "structure_from_the_learned_potentials": {"cell_angstrom": [10.5, 10.5, 29.0], "elements": "Si O O Si Si O O O O Si O O O Si O Si O Si O O O O Si O Si Si Si Si O O Si O O O Si Si Si Si O O O O Si O O O Si O O O O O O O O Si O O O O O O O O O Si O Si O Si O Si O O O Hf O O Hf O Hf Hf Hf O O Hf Hf O Hf O O O Hf O Hf O O O O O Hf Hf O O Hf O Hf O O O O O O Hf Hf O O Hf O O O O O Hf O Hf O O O Hf O Hf O O O Hf Hf O O Hf O O O O O Li Mo O O Li O Mo Li O Li O O O Li O Li", "tags": "01111010111010101101110001110011001101001000010100111111110111100010000121221121212121122221121111212221221111211112212212112222221221121211212111111111111111111", "positions_angstrom": [[6.169, 8.598, 8.795], [6.417, 7.676, 15.044], [9.552, 2.999, 10.212], [10.408, 9.653, 10.961], [7.578, 5.861, 12.026], [3.147, 6.063, 7.036], [2.468, 4.82, 11.954], [7.966, 6.501, 6.293], [5.362, 8.369, 10.172], [6.592, 8.046, 13.48], [6.293, 5.096, 12.569], [3.481, 0.656, 8.456], [7.031, 2.983, 10.865], [1.668, 5.991, 7.726], [3.813, 9.659, 12.2], [1.436, 3.488, 6.427], [2.173, 5.766, 16.06], [10.481, 10.43, 15.316], [7.749, 8.847, 8.987], [7.525, 4.848, 17.51], [5.18, 1.152, 10.477], [1.124, 8.953, 10.064], [9.06, 3.06, 6.773], [9.16, 4.525, 7.417], [2.323, 1.757, 8.644], [8.536, 3.205, 11.483], [1.458, 5.891, 12.764], [1.651, 7.488, 10.501], [2.502, 4.258, 5.414], [5.231, 5.897, 5.636], [8.508, 7.628, 9.796], [8.772, 4.733, 11.972], [0.892, 1.212, 9.165], [1.892, 6.64, 9.206], [4.436, 8.369, 11.478], [5.687, 2.334, 11.479], [6.396, 6.218, 6.78], [1.384, 4.499, 15.358], [6.425, 4.864, 7.717], [9.197, 1.808, 7.806], [5.265, 7.558, 12.626], [5.918, 7.503, 7.636], [6.14, 3.351, 7.14], [2.119, 2.193, 7.091], [5.834, 2.175, 8.21], [2.674, 2.871, 9.841], [3.899, 4.96, 6.064], [2.31, 9.842, 17.473], [10.445, 3.09, 5.832], [4.702, 3.563, 6.391], [0.716, 5.024, 13.932], [2.054, 2.276, 12.429], [0.699, 6.611, 11.509], [8.689, 2.128, 12.685], [3.164, 7.461, 11.097], [2.819, 3.304, 11.419], [4.436, 3.377, 11.626], [9.522, 0.394, 10.295], [7.493, 2.953, 6.258], [2.172, 7.138, 13.49], [7.518, 6.553, 10.525], [9.331, 8.418, 10.928], [5.008, 2.618, 17.088], [9.209, 6.753, 8.624], [0.376, 6.528, 6.806], [5.028, 0.92, 8.874], [6.665, 9.656, 13.274], [9.854, 1.72, 9.289], [5.696, 10.062, 8.374], [9.309, 6.097, 7.176], [1.32, 4.409, 7.787], [2.05, 1.907, 14.036], [7.342, 10.16, 21.768], [9.089, 10.249, 14.565], [2.089, 2.425, 23.534], [5.593, 3.796, 22.058], [8.675, 6.41, 19.742], [7.316, 1.168, 18.457], [3.844, 6.38, 23.161], [10.241, 0.094, 16.897], [2.092, 3.795, 22.061], [2.309, 9.163, 13.57], [9.092, 9.047, 22.061], [6.021, 6.34, 19.657], [5.595, 5.235, 23.585], [0.54, 9.87, 18.565], [0.269, 6.541, 19.578], [7.341, 7.635, 21.577], [0.344, 6.382, 23.161], [0.34, 7.634, 21.577], [9.092, 7.676, 23.534], [4.622, 1.012, 19.069], [2.302, 7.868, 16.455], [5.594, 10.485, 23.584], [3.944, 6.331, 19.507], [2.11, 9.496, 19.947], [3.902, 4.763, 18.377], [0.506, 7.891, 18.107], [2.089, 7.675, 23.536], [10.324, 1.318, 19.125], [2.092, 9.046, 22.062], [7.344, 6.381, 23.16], [3.837, 7.634, 21.578], [2.104, 6.248, 20.112], [0.342, 1.132, 23.159], [0.342, 10.159, 21.771], [0.759, 3.063, 18.407], [5.6, 8.986, 19.872], [2.044, 3.45, 19.962], [5.056, 10.201, 16.979], [0.338, 2.383, 21.575], [3.667, 7.701, 18.073], [8.812, 3.348, 19.895], [7.336, 4.779, 19.417], [8.515, 1.31, 19.958], [9.092, 10.485, 23.584], [3.836, 2.383, 21.575], [7.332, 7.955, 19.416], [0.344, 4.911, 21.771], [2.093, 10.484, 23.585], [5.677, 5.155, 15.636], [5.59, 2.426, 23.53], [3.473, 8.573, 15.166], [3.847, 9.693, 18.918], [2.095, 5.233, 23.586], [3.843, 1.132, 23.159], [9.09, 2.426, 23.53], [3.843, 4.91, 21.771], [5.59, 7.676, 23.532], [9.093, 3.797, 22.059], [0.373, 3.747, 16.376], [7.343, 1.133, 23.157], [3.842, 10.159, 21.771], [5.71, 3.645, 19.965], [3.078, 0.688, 14.318], [5.592, 9.047, 22.06], [3.836, 2.886, 19.195], [7.338, 2.386, 21.574], [2.434, 2.256, 17.774], [7.668, 0.813, 13.773], [9.094, 5.235, 23.584], [8.957, 9.469, 19.812], [7.343, 4.912, 21.769], [6.912, 1.312, 15.639], [7.86, 7.182, 12.963], [4.58, 5.563, 12.13], [5.973, 1.176, 17.174], [0.676, 1.293, 14.68], [7.239, 7.534, 17.5], [2.835, 0.882, 16.434], [0.674, 9.797, 12.395], [7.006, 6.242, 16.127], [6.008, 4.078, 14.032], [0.087, 4.935, 18.546], [9.423, 4.893, 16.881], [5.935, 1.778, 12.98], [2.448, 3.297, 14.85], [8.464, 5.841, 15.341], [3.999, 4.667, 16.505], [0.945, 9.101, 15.18], [4.746, 0.289, 13.369]]}, "structure_after_r2SCAN": {"cell_angstrom": [10.5, 10.5, 29.0], "elements": "Si O O Si Si O O O O Si O O O Si O Si O Si O O O O Si O Si Si Si Si O O Si O O O Si Si Si Si O O O O Si O O O Si O O O O O O O O Si O O O O O O O O O Si O Si O Si O Si O O O Hf O O Hf O Hf Hf Hf O O Hf Hf O Hf O O O Hf O Hf O O O O O Hf Hf O O Hf O Hf O O O O O O Hf Hf O O Hf O O O O O Hf O Hf O O O Hf O Hf O O O Hf Hf O O Hf O O O O O Li Mo O O Li O Mo Li O Li O O O Li O Li", "tags": "01111010111010101101110001110011001101001000010100111111110111100010000121221121212121122221121111212221221111211112212212112222221221121211212111111111111111111", "positions_angstrom": [[6.169, 8.598, 8.795], [6.459, 7.918, 14.972], [9.575, 3.029, 10.184], [10.373, 9.676, 10.919], [7.558, 5.914, 11.988], [3.147, 6.063, 7.036], [2.46, 4.91, 11.882], [7.966, 6.501, 6.293], [5.357, 8.386, 10.167], [6.588, 8.171, 13.382], [6.285, 5.148, 12.546], [3.481, 0.656, 8.456], [7.033, 3.062, 10.793], [1.668, 5.991, 7.726], [3.794, 9.743, 12.152], [1.436, 3.488, 6.427], [2.156, 5.895, 15.982], [10.442, 10.562, 15.231], [7.749, 8.847, 8.987], [7.536, 5.061, 17.412], [5.181, 1.203, 10.472], [1.073, 8.994, 9.99], [9.06, 3.06, 6.773], [9.16, 4.525, 7.417], [2.323, 1.757, 8.644], [8.536, 3.281, 11.424], [1.453, 5.981, 12.699], [1.624, 7.549, 10.45], [2.502, 4.258, 5.414], [5.231, 5.897, 5.636], [8.502, 7.633, 9.781], [8.771, 4.806, 11.923], [0.892, 1.212, 9.165], [1.892, 6.64, 9.206], [4.412, 8.439, 11.451], [5.679, 2.438, 11.417], [6.396, 6.218, 6.78], [1.377, 4.621, 15.28], [6.425, 4.864, 7.717], [9.197, 1.808, 7.806], [5.231, 7.635, 12.609], [5.918, 7.503, 7.636], [6.14, 3.351, 7.14], [2.119, 2.193, 7.091], [5.834, 2.175, 8.21], [2.666, 2.921, 9.784], [3.899, 4.96, 6.064], [2.292, 10.055, 17.371], [10.445, 3.09, 5.832], [4.702, 3.563, 6.391], [0.699, 5.129, 13.863], [2.05, 2.371, 12.349], [0.67, 6.68, 11.457], [8.68, 2.213, 12.634], [3.131, 7.554, 11.054], [2.812, 3.396, 11.342], [4.432, 3.489, 11.522], [9.479, 0.41, 10.268], [7.493, 2.953, 6.258], [2.156, 7.238, 13.418], [7.48, 6.575, 10.481], [9.318, 8.427, 10.913], [5.014, 2.885, 16.988], [9.209, 6.753, 8.624], [0.376, 6.528, 6.806], [5.028, 0.92, 8.874], [6.666, 9.771, 13.09], [9.854, 1.72, 9.289], [5.696, 10.062, 8.374], [9.309, 6.097, 7.176], [1.32, 4.409, 7.787], [2.029, 2.018, 13.952], [7.34, 10.418, 21.655], [9.037, 10.36, 14.503], [2.086, 2.682, 23.42], [5.59, 4.054, 21.945], [8.667, 6.647, 19.642], [7.304, 1.412, 18.337], [3.842, 6.637, 23.048], [10.213, 0.263, 16.808], [2.09, 4.052, 21.948], [2.283, 9.257, 13.512], [9.089, 9.304, 21.948], [6.021, 6.579, 19.583], [5.592, 5.492, 23.471], [0.531, 10.093, 18.479], [0.266, 6.745, 19.49], [7.338, 7.892, 21.464], [0.342, 6.639, 23.048], [0.337, 7.891, 21.463], [9.089, 7.933, 23.421], [4.634, 1.256, 18.966], [2.268, 8.028, 16.411], [5.591, 10.742, 23.471], [3.946, 6.576, 19.434], [2.125, 9.759, 19.844], [3.897, 5.014, 18.298], [0.504, 8.108, 18.034], [2.087, 7.932, 23.423], [10.299, 1.54, 19.023], [2.089, 9.303, 21.949], [7.341, 6.639, 23.047], [3.834, 7.891, 21.464], [2.102, 6.488, 20.048], [0.34, 1.389, 23.046], [0.34, 10.416, 21.657], [0.754, 3.279, 18.327], [5.592, 9.23, 19.756], [2.048, 3.696, 19.856], [4.983, 10.459, 16.864], [0.336, 2.64, 21.461], [3.66, 7.923, 17.993], [8.811, 3.589, 19.782], [7.332, 5.022, 19.311], [8.492, 1.548, 19.843], [9.09, 10.742, 23.471], [3.833, 2.64, 21.462], [7.329, 8.194, 19.307], [0.341, 5.168, 21.658], [2.09, 10.741, 23.472], [5.68, 5.385, 15.54], [5.587, 2.684, 23.417], [3.443, 8.679, 15.108], [3.848, 9.94, 18.784], [2.092, 5.491, 23.473], [3.84, 1.39, 23.046], [9.087, 2.684, 23.417], [3.84, 5.167, 21.658], [5.587, 7.933, 23.419], [9.09, 4.054, 21.945], [0.348, 3.89, 16.294], [7.34, 1.39, 23.044], [3.839, 10.416, 21.658], [5.706, 3.889, 19.862], [3.059, 0.809, 14.25], [5.589, 9.304, 21.947], [3.835, 3.129, 19.086], [7.335, 2.643, 21.461], [2.423, 2.465, 17.688], [7.628, 0.917, 13.689], [9.091, 5.492, 23.471], [8.94, 9.718, 19.716], [7.341, 5.169, 21.655], [6.881, 1.493, 15.539], [7.832, 7.263, 12.889], [4.586, 5.62, 12.039], [5.941, 1.416, 17.075], [0.643, 1.404, 14.564], [7.227, 7.736, 17.409], [2.827, 1.075, 16.334], [0.654, 9.852, 12.334], [7.018, 6.459, 16.027], [5.979, 4.166, 14.026], [0.104, 5.172, 18.421], [9.42, 5.083, 16.767], [5.906, 1.922, 12.938], [2.423, 3.408, 14.77], [8.478, 6.052, 15.245], [4.003, 4.947, 16.426], [0.913, 9.233, 15.118], [4.706, 0.429, 13.272]]}, "run_times": ["melt and quench of 2 cells with the learned potential PET-MAD, 64 runs (161 atoms): 2,026 to 5,312 s each on 4 vCPUs (AMD EPYC, Intel Xeon).", "r²SCAN relaxation, 128 runs (161 atoms): 101 to 1,311 s each on 16 vCPUs (AMD EPYC, Intel Xeon).", "HSE06 single point, 4 runs (161 atoms): 416 to 1,036 s each on 16 vCPUs (AMD EPYC, Intel Xeon)."]}